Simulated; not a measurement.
{"formula": "HfZrNiAs", "space_group": "P2_1/m", "property": "relaxed structure and formation energy", "method": {"name": "r²SCAN", "program": "dft", "known_error": "On compounds other than oxides and halides in our tests, it missed measured formation enthalpies by 0.06 eV per atom and volumes by 1.6% on average. Its competing phases and elements may have used any of our builds. Put on one zero, their energies agreed within 0.13 meV per atom in nine of ten, but about one magnetic run in fifty ended in another state."}, "notes": ["A learned potential took the relaxation's first steps, and DFT finished it. No distortion of lower symmetry was looked for, except any that an order of spins or orbitals brings, so the crystal may be unstable against one.", "The values with spin–orbit coupling rest on a further run, with no atom moved. All the others leave it out.", "The hull is built from a list of measured and predicted phases of these elements, in the same method. Most of those were relaxed by a learned potential and then loosely by DFT, which in a few left the potential's cell as it was.", "In our tests the cohesive energies of 22 transition metals missed by 0.4 eV per atom on average, and a compound carries its elements' errors in proportion.", "The states at the Fermi level are averaged over about 0.1 eV.", "Our list of phases has no other structure of this formula, so none was compared."], "values": {"formation_energy_eV_per_atom": -0.913, "energy_above_hull_meV_per_atom": 3, "cohesive_energy_eV_per_atom": 5.81, "band_gap_eV": 0.0, "states_at_fermi_level_per_eV_per_atom": 0.48, "unenhanced_sommerfeld_coefficient_mJ_per_K2_per_mol_of_atoms": 1.12, "density_g_per_cm3": 9.65, "volume_Å3_per_atom": 17.35, "magnetic_order": "none", "formation_energy_with_spin_orbit_eV_per_atom": -0.915, "band_gap_with_spin_orbit_eV": 0.0, "states_at_fermi_level_with_spin_orbit_per_eV_per_atom": 0.47, "dimensions_of_bonding": 3, "is_polar": false, "nearest_neighbours_Å": {"Ni–As": 2.41, "Hf–Ni": 2.64, "Zr–Ni": 2.74}, "neighbours": {"Hf": "4 Ni (2 at 2.64, 1 at 2.67 and 1 at 2.93 Å), 3 As (2 at 2.79 and 1 at 2.89 Å), 4 Hf (2 at 3.26 and 2 at 3.45 Å) and 2 Zr at 3.37 Å", "Zr": "3 Ni (2 at 2.74 and 1 at 3.02 Å), 4 As (3 at 2.77 and 1 at 2.84 Å), 2 Hf at 3.37 Å and 6 Zr (2 at 3.37, 2 at 3.44 and 2 at 3.68 Å)", "Ni": "2 As at 2.41 Å, 4 Hf (2 at 2.64, 1 at 2.67 and 1 at 2.93 Å) and 3 Zr (2 at 2.74 and 1 at 3.02 Å)", "As": "2 Ni at 2.41 Å (100° apart), 4 Zr (3 at 2.77 and 1 at 2.84 Å) and 3 Hf (2 at 2.79 and 1 at 2.89 Å)"}, "shortest_distances_of_other_pairs_Å": {"Ni–Ni": 3.68}, "lowest_mixture_of_other_formulas": [{"formula": "ZrAs", "space_group": "P6_3/mmc", "share_of_atoms": 0.5, "formation_energy_eV_per_atom": -1.332, "structure_is_from": "the Materials Project"}, {"formula": "HfNi", "space_group": "Cmcm", "share_of_atoms": 0.5, "formation_energy_eV_per_atom": -0.5, "structure_is_from": "the Materials Project"}], "energy_above_that_mixture_meV_per_atom": 3}, "structure": {"cell": {"a": 5.278, "b": 3.683, "c": 7.578, "beta": 109.61}, "sites": [["Hf", "2e", 0.2298, 0.25, 0.4336], ["Zr", "2e", 0.7077, 0.25, 0.9217], ["Ni", "2e", 0.6396, 0.25, 0.3017], ["As", "2e", 0.1371, 0.25, 0.7889]], "relaxed_in": "r²SCAN", "before_relaxation": {"source": "a calculated one from the Open Quantum Materials Database", "space_group": "P2_1/m", "cell": {"a": 5.294, "b": 3.709, "c": 7.603, "beta": 110}, "sites": [["Hf", "2e", 0.2313, 0.25, 0.433], ["Zr", "2e", 0.7093, 0.25, 0.9214], ["Ni", "2e", 0.6415, 0.25, 0.3029], ["As", "2e", 0.1366, 0.25, 0.7891]]}}, "notes_on_the_results": {"notes": ["Through its 3 As, Hf shares edges with 2 Hf and 1 Zr, and corners with 2 Hf (Hf–As–Hf 83°) and 10 Zr. Through its 4 As, Zr shares edges with 1 Hf and 4 Zr, and corners with 10 Hf and 4 Zr (Zr–As–Zr 83 to 140°). That count leaves out Ni.", "The formation energy is relative to hcp Hf, ω-Zr (lower in r²SCAN than its usual form), ferromagnetic fcc Ni and black As (not its usual form).", "The relaxed crystal is itself among the listed phases, one from OQMD.", "No lower state came from starting with parallel or opposed spins."]}, "run_times": {"relaxation_and_ground_state": ["The learned potential PET-OMat, first guess at the structure, which DFT may not use (8 atoms): 10 s on 4 vCPUs (AMD EPYC).", "r²SCAN single point, 9 runs (8 atoms): from 14 s (240 k-points, light settings) to 38 s (240 k-points, spin-polarised, light settings) on 4 vCPUs (AMD EPYC), summing to 3.5 min.", "r²SCAN single point, 5 runs: from 13 s (8 atoms, 630 k-points) to 27 s (16 atoms, 135 k-points, spin-polarised, light settings) on 16 vCPUs (AMD EPYC), summing to 96 s.", "r²SCAN relaxation (8 atoms, 270 k-points, 6 steps): 16 s on 16 vCPUs (AMD EPYC).", "r²SCAN single point with band energies (8 atoms, 320 k-points, bands at 452 k-points): 20 s on 16 vCPUs (AMD EPYC).", "r²SCAN single point with density of states (8 atoms, 150 k-points, 1,200-point k-mesh for the density of states): 12 s on 16 vCPUs (AMD EPYC).", "r²SCAN+SOC single point with density of states (8 atoms, 150 k-points, 1,200-point k-mesh for the density of states): 42 s on 16 vCPUs (AMD EPYC).", "Together these used 64 vCPU-minutes."]}}